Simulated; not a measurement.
{"material": "monolayer ZrS₂ on W(111)", "family": "contacts to monolayer semiconductors", "design": {"channel": "ZrS2", "contact": "W", "face": "(111)"}, "system": "monolayer ZrS₂ on W(111)", "channel": "ZrS₂", "contact": "W", "contact_structure": "bcc", "contact_face": "(111)", "method": "One unstrained sheet on a slab of the contact, relaxed in r²SCAN+rVV10 by our DFT code, with 0.1 eV of Gaussian smearing, from a structure that the learned potential PET-MAD had chosen and relaxed. The free sheet's HSE06 band edges, with spin–orbit shifts from r²SCAN in VASP, are placed by the electrostatic potential at the sheet's innermost atoms. The values are the cells' weighted mean.", "check_against_measurements": {"summary": "Against published spectra of 18 monolayers on clean conductors (such as those of Bruix et al.), hole barriers were 0.20 eV off (root mean square, and 0.64 at worst), and the change from one channel to another 0.13 eV off, while three monolayer transistors' electron barriers (Xing et al. and Liu et al.) were 0.16 to 0.63 eV under the calculated ones. The change from one contact to another is much less sure: in those spectra it was 0.23 eV off, no better than predicting no change (0.20), and in devices, mostly of thicker flakes that were calculated as one sheet, it was 0.34 eV off against 0.42, a gain that rests on one laboratory's series, with only 5 of 14 large calculated changes measured at half their size or more. One more measured contact gave no result, as its relaxation didn't settle. A later comparison, with one spectrum each of MoSSe, WSSe, PtTe₂, phosphorene, arsenene and PbI₂ (such as that of Sakano et al.), was worse: their hole barriers were 0.38 eV off (0.73 for phosphorene), and a change of channel 0.41 eV, against 0.73 for predicting none. Beyond those, only the dichalcogenides of Mo and W, PtSe₂, InSe and GaSe were compared. The other properties, the metallic compounds and most of the other contacts weren't.", "properties": {"electron barrier": {"bar": "missed, with an error of 0.23 eV in a change of contact in spectra, against 0.20 for predicting no change, though it met the bar in devices and, over all the spectra, for a change of channel", "least_change_taken_as_resolved": "0.45 eV"}, "hole barrier": {"bar": "missed, with an error of 0.23 eV in a change of contact in spectra, against 0.20 for predicting no change, though it met the bar in devices and, over all the spectra, for a change of channel", "least_change_taken_as_resolved": "0.45 eV"}}, "failed": {"a barrier's change between two contacts, against spectra": "an error in a change of 0.23 eV, against a bar of 0.40 and 0.20 for predicting no change, though it beat that against devices"}}, "limits": "This is an ideal, clean and static contact to an undoped sheet, unlike a metal that is evaporated straight onto one. The free sheet's edges are moved rigidly, which leaves out the contact's screening of the gap and the mixing of their states. Barriers read from transistors can be far lower. Only pure Fe, Co and Ni have spin, and no charge density wave is looked for, though a contact's free top layer can relax into one. The sheet can shift one thin slab's work function by up to about 0.3 eV.", "caution": "Some of these results are doubtful; see the notes after them.", "definitions": "The electron barrier is the sheet's conduction edge less the Fermi level, and the hole barrier the Fermi level less its valence edge. The spacing is between the two facing planes of atoms. The work of separation parts the two without letting either relax.", "free_sheet": {"structure": "1T", "lattice_A": [3.678, 3.678], "ionisation_energy_eV": 7.059, "electron_affinity_eV": 5.073}, "values": {"electron_barrier_eV": 0.551, "hole_barrier_eV": 1.435, "work_function_of_slab_underside_eV": 4.202, "vacuum_level_change_on_adding_sheet_eV": 0.991, "rigid_work_of_separation_J_per_m2": 2.585, "spacing_between_outer_planes_A": 1.627}, "cells": [{"contact_thickness": "9 planes", "contact_strains": [-0.0112, -0.0112], "area_A2": 152.31, "weight": 0.5, "values": {"electron_barrier_eV": 0.546, "hole_barrier_eV": 1.44, "work_function_of_slab_underside_eV": 4.179, "vacuum_level_change_on_adding_sheet_eV": 1.0, "rigid_work_of_separation_J_per_m2": 2.61, "spacing_between_outer_planes_A": 1.625}, "largest_force_eV_per_A": 0.029, "structure_from_learned_potential": {"cell_A": [[-3.678, 12.741, 0.0], [-9.195, -9.556, 0.0], [0.0, 0.0, 26.019]], "symbols": ["Zr", "S", "S", "Zr", "S", "S", "Zr", "S", "S", "Zr", "S", "S", "Zr", "S", "S", "Zr", "S", "S", "Zr", "S", "S", "Zr", "S", "S", "Zr", "S", "S", "Zr", "S", "S", "Zr", "S", "S", "Zr", "S", "S", "Zr", "S", "S", "W", "W", "W", "W", "W", "W", "W", "W", "W", "W", "W", "W", "W", "W", "W", "W", "W", "W", "W", "W", "W", "W", "W", "W", "W", "W", "W", "W", "W", "W", "W", "W", "W", "W", "W", "W", "W", "W", "W", "W", "W", "W", "W", "W", "W", "W", "W", "W", "W", "W", "W", "W", "W", "W", "W", "W", "W", "W", "W", "W", "W", "W", "W", "W", "W", "W", "W", "W", "W", "W", "W", "W", "W", "W", "W", "W", "W", "W", "W", "W", "W"], "positions_A": [[-11.088, 4.341, 16.9], [-11.082, 6.304, 18.544], [-8.808, 5.203, 15.799], [-12.878, 7.45, 17.135], [-12.815, 9.534, 18.601], [-10.722, 8.483, 15.512], [-14.734, 10.658, 17.26], [-14.75, 12.834, 18.529], [-13.04, 11.421, 15.514], [-9.215, 7.402, 17.26], [-9.203, 9.633, 18.588], [-7.197, 8.296, 16.003], [-11.048, 10.627, 17.142], [-11.08, 12.712, 18.592], [-9.369, 11.984, 15.49], [-12.852, 13.805, 17.125], [-13.16, 15.861, 18.643], [-10.945, 15.117, 16.002], [-7.357, 10.598, 17.126], [-7.263, 12.74, 18.513], [-5.551, 11.473, 15.446], [-9.15, 13.82, 17.247], [-9.213, 15.795, 19.01], [-7.442, 15.275, 15.778], [-11.106, 16.964, 17.806], [-11.144, 19.209, 19.019], [-9.194, 18.06, 16.364], [-3.555, 10.629, 16.864], [-3.684, 12.74, 18.287], [-1.638, 11.768, 15.448], [-5.562, 13.706, 16.858], [-5.313, 15.703, 18.626], [-3.814, 15.001, 15.452], [-7.286, 16.954, 17.799], [-7.222, 19.167, 19.018], [-5.754, 18.021, 16.003], [-9.188, 20.257, 17.808], [-9.101, 22.592, 18.629], [-7.654, 20.958, 15.79], [-2.308, 8.491, 14.083], [-5.518, 5.312, 13.977], [-1.192, 4.243, 14.03], [-8.6, 2.097, 14.03], [-4.365, 0.946, 14.084], [-0.001, 0.003, 14.183], [-7.36, -2.122, 14.079], [-6.757, 9.591, 14.032], [-9.876, 6.495, 14.077], [-11.073, 1.388, 13.167], [-4.887, 7.793, 13.231], [-9.805, -2.849, 13.166], [-7.983, 4.612, 13.23], [-3.682, 3.522, 13.23], [-8.542, -7.095, 13.158], [-6.761, 0.359, 13.17], [-2.458, -0.658, 13.164], [-5.503, -3.877, 13.17], [-10.421, 3.893, 12.31], [-4.291, 10.264, 12.31], [-9.195, -0.354, 12.31], [-7.356, 7.078, 12.31], [-3.065, 6.017, 12.31], [-7.969, -4.601, 12.31], [-6.13, 2.831, 12.31], [-1.839, 1.77, 12.31], [-4.904, -1.416, 12.31], [-6.13, -6.371, 11.389], [-9.195, -9.556, 11.389], [-8.582, 2.124, 11.389], [-3.065, -3.185, 11.389], [-2.452, 8.494, 11.389], [-7.356, -2.124, 11.389], [-5.517, 5.309, 11.389], [-1.226, 4.247, 11.389], [-4.291, 1.062, 11.389], [-5.517, -3.893, 10.453], [-8.582, -7.078, 10.453], [-7.969, 4.601, 10.453], [-2.452, -0.708, 10.453], [-11.034, 1.416, 10.453], [-6.743, 0.354, 10.453], [-4.904, 7.786, 10.453], [-9.808, -2.831, 10.453], [-3.678, 3.539, 10.453], [-4.904, -1.416, 9.528], [-7.969, -4.601, 9.528], [-7.356, 7.078, 9.528], [-1.839, 1.77, 9.528], [-10.421, 3.893, 9.528], [-6.13, 2.831, 9.528], [-4.291, 10.264, 9.528], [-9.195, -0.354, 9.528], [-3.065, 6.017, 9.528], [-4.291, 1.062, 8.562], [-7.356, -2.124, 8.562], [-3.065, -3.185, 8.562], [-1.226, 4.247, 8.562], [-6.13, -6.371, 8.562], [-5.517, 5.309, 8.562], [-9.195, -9.556, 8.562], [-8.582, 2.124, 8.562], [-2.452, 8.494, 8.562], [-3.678, 3.539, 7.742], [-6.743, 0.354, 7.742], [-2.452, -0.708, 7.742], [-9.808, -2.831, 7.742], [-5.517, -3.893, 7.742], [-4.904, 7.786, 7.742], [-8.582, -7.078, 7.742], [-7.969, 4.601, 7.742], [-11.034, 1.416, 7.742], [-3.065, 6.017, 7.0], [-6.13, 2.831, 7.0], [-1.839, 1.77, 7.0], [-9.195, -0.354, 7.0], [-4.904, -1.416, 7.0], [-4.291, 10.264, 7.0], [-7.969, -4.601, 7.0], [-7.356, 7.078, 7.0], [-10.421, 3.893, 7.0]]}, "structure_after_dft": {"cell_A": [[-3.678, 12.741, 0.0], [-9.195, -9.556, 0.0], [0.0, 0.0, 26.019]], "symbols": ["Zr", "S", "S", "Zr", "S", "S", "Zr", "S", "S", "Zr", "S", "S", "Zr", "S", "S", "Zr", "S", "S", "Zr", "S", "S", "Zr", "S", "S", "Zr", "S", "S", "Zr", "S", "S", "Zr", "S", "S", "Zr", "S", "S", "Zr", "S", "S", "W", "W", "W", "W", "W", "W", "W", "W", "W", "W", "W", "W", "W", "W", "W", "W", "W", "W", "W", "W", "W", "W", "W", "W", "W", "W", "W", "W", "W", "W", "W", "W", "W", "W", "W", "W", "W", "W", "W", "W", "W", "W", "W", "W", "W", "W", "W", "W", "W", "W", "W", "W", "W", "W", "W", "W", "W", "W", "W", "W", "W", "W", "W", "W", "W", "W", "W", "W", "W", "W", "W", "W", "W", "W", "W", "W", "W", "W", "W", "W", "W"], "positions_A": [[-11.162, 4.357, 16.741], [-11.07, 6.281, 18.473], [-8.78, 5.215, 15.784], [-12.886, 7.43, 17.107], [-12.8, 9.519, 18.564], [-10.684, 8.503, 15.458], [-14.695, 10.662, 17.253], [-14.773, 12.823, 18.469], [-13.042, 11.366, 15.454], [-9.238, 7.433, 17.256], [-9.193, 9.646, 18.561], [-7.192, 8.288, 16.024], [-11.033, 10.623, 17.125], [-11.105, 12.707, 18.559], [-9.385, 11.982, 15.453], [-12.873, 13.813, 17.092], [-13.209, 15.868, 18.57], [-10.939, 15.124, 16.023], [-7.351, 10.621, 17.089], [-7.257, 12.764, 18.458], [-5.543, 11.366, 15.378], [-9.17, 13.774, 17.244], [-9.252, 15.784, 18.981], [-7.483, 15.289, 15.769], [-11.146, 16.988, 17.804], [-11.131, 19.24, 18.988], [-9.199, 18.058, 16.369], [-3.514, 10.675, 16.732], [-3.689, 12.745, 18.189], [-1.556, 11.81, 15.382], [-5.557, 13.638, 16.708], [-5.304, 15.664, 18.561], [-3.914, 15.055, 15.385], [-7.299, 16.904, 17.799], [-7.202, 19.139, 18.986], [-5.78, 18.015, 16.024], [-9.146, 20.277, 17.804], [-9.082, 22.624, 18.563], [-7.652, 20.924, 15.78], [-2.304, 8.501, 14.102], [-5.517, 5.308, 14.02], [-1.22, 4.248, 14.07], [-8.586, 2.118, 14.068], [-4.36, 0.927, 14.104], [0.003, 0.002, 14.205], [-7.357, -2.125, 14.071], [-6.746, 9.56, 14.068], [-9.887, 6.495, 14.099], [-11.075, 1.37, 13.204], [-4.879, 7.798, 13.267], [-9.804, -2.857, 13.2], [-7.991, 4.617, 13.267], [-3.68, 3.512, 13.268], [-8.524, -7.09, 13.2], [-6.768, 0.362, 13.201], [-2.471, -0.649, 13.204], [-5.498, -3.877, 13.2], [-10.421, 3.893, 12.322], [-4.291, 10.264, 12.322], [-9.195, -0.354, 12.322], [-7.356, 7.078, 12.322], [-3.065, 6.017, 12.322], [-7.969, -4.601, 12.322], [-6.13, 2.831, 12.322], [-1.839, 1.77, 12.322], [-4.904, -1.416, 12.322], [-6.13, -6.371, 11.398], [-9.195, -9.556, 11.398], [-8.582, 2.124, 11.398], [-3.065, -3.185, 11.398], [-2.452, 8.494, 11.398], [-7.356, -2.124, 11.398], [-5.517, 5.309, 11.398], [-1.226, 4.247, 11.398], [-4.291, 1.062, 11.398], [-5.517, -3.893, 10.448], [-8.582, -7.078, 10.448], [-7.969, 4.601, 10.448], [-2.452, -0.708, 10.448], [-11.034, 1.416, 10.448], [-6.743, 0.354, 10.448], [-4.904, 7.786, 10.448], [-9.808, -2.831, 10.448], [-3.678, 3.539, 10.448], [-4.904, -1.416, 9.561], [-7.969, -4.601, 9.561], [-7.356, 7.078, 9.561], [-1.839, 1.77, 9.561], [-10.421, 3.893, 9.561], [-6.13, 2.831, 9.561], [-4.291, 10.264, 9.561], [-9.195, -0.354, 9.561], [-3.065, 6.017, 9.561], [-4.291, 1.062, 8.518], [-7.356, -2.124, 8.518], [-3.065, -3.185, 8.518], [-1.226, 4.247, 8.518], [-6.13, -6.371, 8.518], [-5.517, 5.309, 8.518], [-9.195, -9.556, 8.518], [-8.582, 2.124, 8.518], [-2.452, 8.494, 8.518], [-3.678, 3.539, 7.784], [-6.743, 0.354, 7.784], [-2.452, -0.708, 7.784], [-9.808, -2.831, 7.784], [-5.517, -3.893, 7.784], [-4.904, 7.786, 7.784], [-8.582, -7.078, 7.784], [-7.969, 4.601, 7.784], [-11.034, 1.416, 7.784], [-3.065, 6.017, 7.047], [-6.13, 2.831, 7.047], [-1.839, 1.77, 7.047], [-9.195, -0.354, 7.047], [-4.904, -1.416, 7.047], [-4.291, 10.264, 7.047], [-7.969, -4.601, 7.047], [-7.356, 7.078, 7.047], [-10.421, 3.893, 7.047]]}}, {"contact_thickness": "10 planes", "contact_strains": [-0.0112, -0.0112], "area_A2": 152.31, "weight": 0.5, "values": {"electron_barrier_eV": 0.557, "hole_barrier_eV": 1.43, "work_function_of_slab_underside_eV": 4.225, "vacuum_level_change_on_adding_sheet_eV": 0.982, "rigid_work_of_separation_J_per_m2": 2.561, "spacing_between_outer_planes_A": 1.629}, "largest_force_eV_per_A": 0.02, "structure_from_learned_potential": {"cell_A": [[-3.678, 12.741, 0.0], [-9.195, -9.556, 0.0], [0.0, 0.0, 26.938]], "symbols": ["Zr", "S", "S", "Zr", "S", "S", "Zr", "S", "S", "Zr", "S", "S", "Zr", "S", "S", "Zr", "S", "S", "Zr", "S", "S", "Zr", "S", "S", "Zr", "S", "S", "Zr", "S", "S", "Zr", "S", "S", "Zr", "S", "S", "Zr", "S", "S", "W", "W", "W", "W", "W", "W", "W", "W", "W", "W", "W", "W", "W", "W", "W", "W", "W", "W", "W", "W", "W", "W", "W", "W", "W", "W", "W", "W", "W", "W", "W", "W", "W", "W", "W", "W", "W", "W", "W", "W", "W", "W", "W", "W", "W", "W", "W", "W", "W", "W", "W", "W", "W", "W", "W", "W", "W", "W", "W", "W", "W", "W", "W", "W", "W", "W", "W", "W", "W", "W", "W", "W", "W", "W", "W", "W", "W", "W", "W", "W", "W", "W", "W", "W", "W", "W", "W", "W", "W", "W"], "positions_A": [[-11.096, 4.343, 17.807], [-11.088, 6.302, 19.458], [-8.814, 5.208, 16.722], [-12.885, 7.45, 18.054], [-12.815, 9.534, 19.517], [-10.719, 8.482, 16.433], [-14.735, 10.654, 18.174], [-14.757, 12.83, 19.442], [-13.039, 11.414, 16.428], [-9.213, 7.404, 18.187], [-9.204, 9.634, 19.518], [-7.208, 8.302, 16.918], [-11.043, 10.628, 18.06], [-11.088, 12.712, 19.512], [-9.358, 11.973, 16.415], [-12.86, 13.796, 18.037], [-13.168, 15.856, 19.55], [-10.949, 15.11, 16.918], [-7.361, 10.602, 18.054], [-7.266, 12.742, 19.44], [-5.559, 11.474, 16.363], [-9.156, 13.817, 18.168], [-9.219, 15.794, 19.929], [-7.45, 15.269, 16.7], [-11.112, 16.96, 18.722], [-11.143, 19.205, 19.938], [-9.201, 18.054, 17.276], [-3.561, 10.628, 17.776], [-3.683, 12.738, 19.203], [-1.641, 11.767, 16.361], [-5.566, 13.706, 17.783], [-5.32, 15.704, 19.545], [-3.827, 15.002, 16.367], [-7.295, 16.952, 18.712], [-7.229, 19.166, 19.928], [-5.759, 18.018, 16.916], [-9.193, 20.256, 18.716], [-9.102, 22.588, 19.546], [-7.656, 20.956, 16.704], [-2.31, 8.49, 14.995], [-5.518, 5.311, 14.889], [-1.194, 4.243, 14.941], [-8.6, 2.099, 14.941], [-4.365, 0.948, 14.994], [-0.003, 0.003, 15.095], [-7.357, -2.122, 14.993], [-6.756, 9.59, 14.944], [-9.872, 6.492, 14.989], [-11.073, 1.387, 14.081], [-4.888, 7.793, 14.144], [-9.804, -2.849, 14.082], [-7.982, 4.612, 14.142], [-3.681, 3.523, 14.142], [-8.54, -7.095, 14.076], [-6.76, 0.358, 14.084], [-2.459, -0.658, 14.078], [-5.504, -3.878, 14.083], [-10.421, 3.893, 13.226], [-4.291, 10.264, 13.226], [-9.195, -0.354, 13.226], [-7.356, 7.078, 13.226], [-3.065, 6.017, 13.226], [-7.969, -4.601, 13.226], [-6.13, 2.831, 13.226], [-1.839, 1.77, 13.226], [-4.904, -1.416, 13.226], [-6.13, -6.371, 12.316], [-9.195, -9.556, 12.316], [-8.582, 2.124, 12.316], [-3.065, -3.185, 12.316], [-2.452, 8.494, 12.316], [-7.356, -2.124, 12.316], [-5.517, 5.309, 12.316], [-1.226, 4.247, 12.316], [-4.291, 1.062, 12.316], [-5.517, -3.893, 11.372], [-8.582, -7.078, 11.372], [-7.969, 4.601, 11.372], [-2.452, -0.708, 11.372], [-11.034, 1.416, 11.372], [-6.743, 0.354, 11.372], [-4.904, 7.786, 11.372], [-9.808, -2.831, 11.372], [-3.678, 3.539, 11.372], [-4.904, -1.416, 10.454], [-7.969, -4.601, 10.454], [-7.356, 7.078, 10.454], [-1.839, 1.77, 10.454], [-10.421, 3.893, 10.454], [-6.13, 2.831, 10.454], [-4.291, 10.264, 10.454], [-9.195, -0.354, 10.454], [-3.065, 6.017, 10.454], [-4.291, 1.062, 9.521], [-7.356, -2.124, 9.521], [-3.065, -3.185, 9.521], [-1.226, 4.247, 9.521], [-6.13, -6.371, 9.521], [-5.517, 5.309, 9.521], [-9.195, -9.556, 9.521], [-8.582, 2.124, 9.521], [-2.452, 8.494, 9.521], [-3.678, 3.539, 8.547], [-6.743, 0.354, 8.547], [-2.452, -0.708, 8.547], [-9.808, -2.831, 8.547], [-5.517, -3.893, 8.547], [-4.904, 7.786, 8.547], [-8.582, -7.078, 8.547], [-7.969, 4.601, 8.547], [-11.034, 1.416, 8.547], [-3.065, 6.017, 7.737], [-6.13, 2.831, 7.737], [-1.839, 1.77, 7.737], [-9.195, -0.354, 7.737], [-4.904, -1.416, 7.737], [-4.291, 10.264, 7.737], [-7.969, -4.601, 7.737], [-7.356, 7.078, 7.737], [-10.421, 3.893, 7.737], [-2.452, 8.494, 7.0], [-5.517, 5.309, 7.0], [-10.421, -5.309, 7.0], [-8.582, 2.124, 7.0], [-4.291, 1.062, 7.0], [0.0, 0.0, 7.0], [-7.356, -2.124, 7.0], [-3.065, -3.185, 7.0], [-6.13, -6.371, 7.0]]}, "structure_after_dft": {"cell_A": [[-3.678, 12.741, 0.0], [-9.195, -9.556, 0.0], [0.0, 0.0, 26.938]], "symbols": ["Zr", "S", "S", "Zr", "S", "S", "Zr", "S", "S", "Zr", "S", "S", "Zr", "S", "S", "Zr", "S", "S", "Zr", "S", "S", "Zr", "S", "S", "Zr", "S", "S", "Zr", "S", "S", "Zr", "S", "S", "Zr", "S", "S", "Zr", "S", "S", "W", "W", "W", "W", "W", "W", "W", "W", "W", "W", "W", "W", "W", "W", "W", "W", "W", "W", "W", "W", "W", "W", "W", "W", "W", "W", "W", "W", "W", "W", "W", "W", "W", "W", "W", "W", "W", "W", "W", "W", "W", "W", "W", "W", "W", "W", "W", "W", "W", "W", "W", "W", "W", "W", "W", "W", "W", "W", "W", "W", "W", "W", "W", "W", "W", "W", "W", "W", "W", "W", "W", "W", "W", "W", "W", "W", "W", "W", "W", "W", "W", "W", "W", "W", "W", "W", "W", "W", "W", "W"], "positions_A": [[-11.168, 4.349, 17.694], [-11.082, 6.293, 19.399], [-8.803, 5.214, 16.721], [-12.915, 7.405, 18.027], [-12.803, 9.52, 19.453], [-10.699, 8.494, 16.357], [-14.71, 10.67, 18.131], [-14.769, 12.815, 19.387], [-13.039, 11.388, 16.354], [-9.249, 7.421, 18.149], [-9.204, 9.651, 19.459], [-7.197, 8.292, 16.931], [-11.04, 10.624, 18.037], [-11.114, 12.7, 19.451], [-9.366, 11.968, 16.355], [-12.891, 13.841, 18.011], [-13.206, 15.871, 19.506], [-10.949, 15.124, 16.93], [-7.318, 10.609, 18.024], [-7.272, 12.756, 19.386], [-5.546, 11.388, 16.299], [-9.164, 13.776, 18.132], [-9.25, 15.775, 19.889], [-7.478, 15.272, 16.7], [-11.14, 16.981, 18.715], [-11.146, 19.237, 19.897], [-9.21, 18.052, 17.274], [-3.522, 10.671, 17.664], [-3.691, 12.736, 19.136], [-1.578, 11.818, 16.298], [-5.553, 13.642, 17.662], [-5.322, 15.668, 19.499], [-3.909, 15.036, 16.303], [-7.307, 16.917, 18.705], [-7.204, 19.15, 19.887], [-5.788, 18.005, 16.928], [-9.163, 20.263, 18.705], [-9.077, 22.606, 19.498], [-7.654, 20.933, 16.698], [-2.318, 8.49, 15.004], [-5.517, 5.309, 14.924], [-1.215, 4.239, 14.977], [-8.594, 2.12, 14.975], [-4.364, 0.948, 15.001], [-0.001, 0.004, 15.154], [-7.356, -2.126, 14.972], [-6.742, 9.567, 14.977], [-9.866, 6.485, 14.998], [-11.08, 1.368, 14.106], [-4.887, 7.8, 14.158], [-9.806, -2.862, 14.096], [-7.988, 4.609, 14.157], [-3.676, 3.518, 14.158], [-8.519, -7.094, 14.102], [-6.772, 0.367, 14.097], [-2.471, -0.645, 14.104], [-5.492, -3.877, 14.096], [-10.421, 3.893, 13.254], [-4.291, 10.264, 13.254], [-9.195, -0.354, 13.254], [-7.356, 7.078, 13.254], [-3.065, 6.017, 13.254], [-7.969, -4.601, 13.254], [-6.13, 2.831, 13.254], [-1.839, 1.77, 13.254], [-4.904, -1.416, 13.254], [-6.13, -6.371, 12.302], [-9.195, -9.556, 12.302], [-8.582, 2.124, 12.302], [-3.065, -3.185, 12.302], [-2.452, 8.494, 12.302], [-7.356, -2.124, 12.302], [-5.517, 5.309, 12.302], [-1.226, 4.247, 12.302], [-4.291, 1.062, 12.302], [-5.517, -3.893, 11.401], [-8.582, -7.078, 11.401], [-7.969, 4.601, 11.401], [-2.452, -0.708, 11.401], [-11.034, 1.416, 11.401], [-6.743, 0.354, 11.401], [-4.904, 7.786, 11.401], [-9.808, -2.831, 11.401], [-3.678, 3.539, 11.401], [-4.904, -1.416, 10.437], [-7.969, -4.601, 10.437], [-7.356, 7.078, 10.437], [-1.839, 1.77, 10.437], [-10.421, 3.893, 10.437], [-6.13, 2.831, 10.437], [-4.291, 10.264, 10.437], [-9.195, -0.354, 10.437], [-3.065, 6.017, 10.437], [-4.291, 1.062, 9.559], [-7.356, -2.124, 9.559], [-3.065, -3.185, 9.559], [-1.226, 4.247, 9.559], [-6.13, -6.371, 9.559], [-5.517, 5.309, 9.559], [-9.195, -9.556, 9.559], [-8.582, 2.124, 9.559], [-2.452, 8.494, 9.559], [-3.678, 3.539, 8.487], [-6.743, 0.354, 8.487], [-2.452, -0.708, 8.487], [-9.808, -2.831, 8.487], [-5.517, -3.893, 8.487], [-4.904, 7.786, 8.487], [-8.582, -7.078, 8.487], [-7.969, 4.601, 8.487], [-11.034, 1.416, 8.487], [-3.065, 6.017, 7.783], [-6.13, 2.831, 7.783], [-1.839, 1.77, 7.783], [-9.195, -0.354, 7.783], [-4.904, -1.416, 7.783], [-4.291, 10.264, 7.783], [-7.969, -4.601, 7.783], [-7.356, 7.078, 7.783], [-10.421, 3.893, 7.783], [-2.452, 8.494, 7.046], [-5.517, 5.309, 7.046], [-10.421, -5.309, 7.046], [-8.582, 2.124, 7.046], [-4.291, 1.062, 7.046], [0.0, 0.0, 7.046], [-7.356, -2.124, 7.046], [-3.065, -3.185, 7.046], [-6.13, -6.371, 7.046]]}}], "notes_on_the_results": {"notes": ["in the first cell, the atoms of the sheet's lowest plane lie from 1.29 to 2.28 Å over the contact's top plane, and the barriers are means over places that differ by up to 0.48 eV", "in the second cell, the atoms of the sheet's lowest plane lie from 1.30 to 2.28 Å over the contact's top plane, and the barriers are means over places that differ by up to 0.47 eV", "a bond in the sheet has changed by over 10%, so the barriers only say where the free sheet's edges would lie"]}, "run_times": ["starting structure from the learned potential PET-MAD, 2 runs (120 to 129 atoms): 68 to 81 s each on 16 vCPUs (Intel Xeon).", "r²SCAN+rVV10 relaxation in our DFT code, 2 runs (120 to 129 atoms): 718 to 1,142 s each on 60 vCPUs (AMD EPYC, Intel Xeon).", "r²SCAN+rVV10 single point in our DFT code, 2 runs (120 to 129 atoms): 198 to 257 s each on 60 vCPUs (AMD EPYC, Intel Xeon).", "r²SCAN+rVV10 single points on the whole and its two parts in our DFT code, 2 runs (120 to 129 atoms): 378 to 387 s each on 60 vCPUs (Intel Xeon)."]}